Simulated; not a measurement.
{"formula": "YFeAl4", "space_group": "Pmma", "property": "orbital make-up of the electronic states", "method": {"name": "r²SCAN, with Löwdin's projections of the states", "program": "our DFT code", "known_error": "In our tests on 61 crystals, our DFT code and VASP agreed within 0.05 eV on a centre and 1 point on a share nine times in ten, but another choice of orbitals often changes a share by 10 to 60% of itself, and typically moves a centre by 0.1 eV, or by 0.3 for an early metal's d and 0.7 for a metal's p."}, "notes": ["Our DFT code projects the states on free atoms' orbitals, made orthogonal by Löwdin's method, and our own script averages over energy, so counts and shares are approximate.", "A shell's centre is the mean energy of the middle 80% of its filled states, over all its element's atoms, and its marks are the means around their 10% and 90% points. Its count includes its share of the bonds, so a formally empty shell has one too.", "Energies are from the Fermi level, and states are counted down to −12 eV, or −17 for Y 4d and Al 3p. A shell may have gaps between its marks, so its centre is a mean and needn't be a level. Weight in a distant band can pull a mark far out, and the centre too.", "Densities of states are of both spins, and are converged to about 5%, except beside narrow peaks and in dips. Those at the Fermi level are averaged over about 0.1 eV, so beside a steep edge they take in its tail.", "The rest of the states lies in shells that aren't named, such as most elements' outer s, or in no orbital, as between the atoms. Most metals' empty p shells aren't projected on, so their neighbours' counts and shares take in part of that weight.", "The d shell of Y is wide enough to take in part of the neighbours' states, so its weight in the filled states and at the Fermi level can be too high.", "The remaining notes are on the crystal's structure and ground state.", "r²SCAN puts the magnetic metals Cr, Fe and Co too low in energy beside many of their compounds, so one that has been made can seem unstable, most of all where that element is among its competing phases.", "r²SCAN can give a metal moments that are too large, or that the real one lacks, and can choose the wrong order."], "structure": {"cell": {"a": 7.636, "b": 4.003, "c": 6.734}, "sites": [["Y", "2e", 0.25, 0, 0.3786], ["Fe", "2e", 0.25, 0, 0.8085], ["Al", "2a", 0, 0, 0], ["Al", "2f", 0.25, 0.5, 0.0404], ["Al", "4j", 0.0694, 0.5, 0.6943]], "relaxed_in": "r²SCAN", "starting_structure": "a calculated one from the Alexandria database"}, "values": {"filled_shells": {"Y 4d": {"electrons_per_atom": 2.2, "centre_eV": -2.28, "lower_mark_eV": -5.6, "upper_mark_eV": -0.5}, "Fe 3d": {"electrons_per_atom": 7.1, "centre_eV": -1.78, "lower_mark_eV": -3.4, "upper_mark_eV": -0.5}, "Al 3p": {"electrons_per_atom": 2.2, "centre_eV": -3.41, "lower_mark_eV": -7.5, "upper_mark_eV": -0.8}}, "states_at_the_fermi_level_per_eV_per_atom": 0.37, "mean_states_per_eV_per_atom_in_ranges_from_the_fermi_level": {"−1.5 to 0 eV": 0.7, "−0.3 to 0 eV": 0.5, "0 to 0.3 eV": 0.33, "0 to 1.5 eV": 0.43}, "shares_at_the_fermi_level_percent": {"Fe 3d": 45, "Al 3p": 32, "Y 4d": 14, "the rest": 8}, "states_at_the_fermi_level_per_eV_per_atom_of_its_element": {"Y 4d": 0.32, "Fe 3d": 1.02, "Al 3p": 0.18}}, "ground_state": {"method": "r²SCAN", "program": "our DFT code", "energy_above_hull_meV_per_atom": 42, "magnetic_order": "antiferromagnetic"}, "notes_on_the_results": {"notes": ["Within 1.5 eV of the Fermi level the density of states, per eV and atom and averaged over about 0.1 eV, is highest (1.02) at −1.40 eV. Within 1.5 eV of the Fermi level it is lowest (0.15) at +0.50 eV."]}, "run_times": {"this_property": ["Our DFT code, r²SCAN single point with density of states (24 atoms, 150 k-points, 720-point k-mesh for the density of states, spin-polarised): 61 s on 16 vCPUs (AMD EPYC)."]}}